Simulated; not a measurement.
{"formula": "TaAgAl2", "space_group": "P4/mmm", "property": "relaxed structure and formation energy", "method": {"name": "r²SCAN", "program": "dft", "known_error": "On alloys and other crystals with few anions or none in our tests, it missed measured formation enthalpies by 0.05 eV per atom and volumes by 1.5% on average. Its competing phases and elements may have used any of our builds. Put on one zero, their energies agreed within 0.13 meV per atom in nine of ten, but about one magnetic run in fifty ended in another state."}, "notes": ["A learned potential took the relaxation's first steps, and DFT finished it. No distortion of lower symmetry was looked for, except any that an order of spins or orbitals brings, so the crystal may be unstable against one.", "The values with spin–orbit coupling rest on a further run, with no atom moved. All the others leave it out.", "The hull is built from a list of measured and predicted phases of these elements, in the same method. Most of those were relaxed by a learned potential and then loosely by DFT, which in a few left the potential's cell as it was.", "In our tests the cohesive energies of 22 transition metals missed by 0.4 eV per atom on average, and a compound carries its elements' errors in proportion.", "The states at the Fermi level are averaged over about 0.1 eV.", "The formation energy is relative to bcc Ta, fcc Ag and fcc Al.", "Our list of phases has no other structure of this formula, so none was compared."], "structure": {"cell": {"a": 2.843, "c": 8.101}, "sites": [["Ta", "1a", 0, 0, 0], ["Ag", "1b", 0, 0, 0.5], ["Al", "2h", 0.5, 0.5, 0.2497]], "relaxed_in": "r²SCAN", "before_relaxation": {"source": "a calculated one from the Alexandria database", "space_group": "P4/mmm", "cell": {"a": 2.869, "c": 8.127}, "sites": [["Ta", "1a", 0, 0, 0], ["Ag", "1b", 0, 0, 0.5], ["Al", "2h", 0.5, 0.5, 0.2485]]}}, "values": {"formation_energy_eV_per_atom": -0.159, "energy_above_hull_meV_per_atom": 107, "cohesive_energy_eV_per_atom": 4.66, "band_gap_eV": 0.0, "states_at_fermi_level_per_eV_per_atom": 0.25, "unenhanced_sommerfeld_coefficient_mJ_per_K2_per_mol_of_atoms": 0.59, "density_g_per_cm3": 8.69, "volume_Å3_per_atom": 16.37, "magnetic_order": "none", "formation_energy_with_spin_orbit_eV_per_atom": -0.163, "band_gap_with_spin_orbit_eV": 0.0, "states_at_fermi_level_with_spin_orbit_per_eV_per_atom": 0.24, "dimensions_of_bonding": 3, "is_polar": false, "nearest_neighbours_Å": {"Ag–Ag": 2.84, "Al–Al": 2.84, "Ta–Ta": 2.84}, "neighbours": {"Ta": "4 Ta at 2.84 Å and 8 Al at 2.85 Å [cuboctahedron]", "Ag": "4 Ag at 2.84 Å and 8 Al at 2.86 Å [cuboctahedron]", "Al": "4 Al at 2.84 Å, 4 Ta at 2.85 Å and 4 Ag at 2.86 Å [cuboctahedron]"}, "lowest_mixture_of_other_formulas": [{"formula": "TaAl3", "space_group": "I4/mmm", "share_of_atoms": 0.6, "formation_energy_eV_per_atom": -0.369, "structure_is_from": "the Materials Project"}, {"formula": "Ag", "share_of_atoms": 0.25}, {"formula": "Ta2Al", "space_group": "P4_2/mnm", "share_of_atoms": 0.15, "formation_energy_eV_per_atom": -0.302, "structure_is_from": "the Materials Project"}], "energy_above_that_mixture_meV_per_atom": 107}, "notes_on_the_results": {"notes": ["No lower state came from starting with parallel or opposed spins.", "Its electrons could fill whole bands, but these overlap the next by at least 1.61 eV."]}, "run_times": {"relaxation_and_ground_state": ["The learned potential PET-MAD, first guess at the structure, which DFT may not use (4 atoms): 10 s on 4 vCPUs (AMD EPYC).", "r²SCAN single point, 11 runs: from 4 s (4 atoms, 432 k-points, light settings) to 14 s (8 atoms, 288 k-points, spin-polarised, light settings) on 4 vCPUs (Intel Xeon), summing to 90 s.", "r²SCAN relaxation (4 atoms, 588 k-points, 5 steps): 8 s on 4 vCPUs (Intel Xeon).", "r²SCAN relaxation (4 atoms, 3,240 k-points, 6 steps): 16 s on 16 vCPUs (Intel Xeon).", "r²SCAN single point with band energies (4 atoms, 726 k-points, bands at 288 k-points): 9 s on 4 vCPUs (Intel Xeon).", "r²SCAN single point with density of states (4 atoms, 2,000 k-points): 19 s on 4 vCPUs (Intel Xeon).", "r²SCAN+SOC single point with density of states (4 atoms, 2,000 k-points): 21 s on 16 vCPUs (Intel Xeon).", "Together these used 19 vCPU-minutes."]}}